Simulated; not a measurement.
{"formula": "Cu2Cd3Br8", "space_group": "C2/m", "property": "Bader charges", "method": {"name": "r²SCAN+rVV10, with Bader's analysis of the density", "program": "our DFT code", "known_error": "In our tests on over 100 crystals, our DFT code's and VASP's mean charges of an element differed by 0.01 e in the median, and by about 0.3 e at most, in perchlorates, where our DFT code's match a calculation with all the electrons."}, "notes": ["A Bader charge is not an oxidation state: in a salt it's usually smaller, and in an alloy it also counts how the atoms share the space.", "Our own script averages the atoms' charges, and gives any maximum of the density on a bond between two like atoms of a non-metal or metalloid to those atoms.", "The remaining notes are on the crystal's structure and ground state.", "r²SCAN binds monovalent Cu in halides too weakly against divalent Cu and the metal, by 0.3 to 0.5 eV for each Cu atom in our tests against measurement. So it makes the real CuCl, CuBr and CuI unstable, and halides with less Cu too stable.", "r²SCAN+rVV10 puts Cu's and Ag's filled d levels too high, so such a compound's gap is typically 1 to 2 eV too narrow, and can close."], "structure": {"cell": {"a": 13.456, "b": 7.965, "c": 6.894, "beta": 110.08}, "sites": [["Cu", "4i", 0.3963, 0, 0.9308], ["Cd", "2a", 0, 0, 0], ["Cd", "4h", 0, 0.2525, 0.5], ["Br", "4i", 0.1248, 0, 0.75], ["Br", "4i", 0.3728, 0, 0.2568], ["Br", "8j", 0.1258, 0.2439, 0.2551]], "relaxed_in": "r²SCAN+rVV10", "starting_structure": "a calculated one from the Alexandria database"}, "values": {"mean_charges_e": {"Cu": 0.51, "Cd": 1.07, "Br": -0.53}, "mean_basin_volumes_Å3": {"Cu": 15.1, "Cd": 16.9, "Br": 33.2}}, "ground_state": {"method": "r²SCAN+rVV10", "program": "our DFT code", "energy_above_hull_meV_per_atom": 18, "magnetic_order": "none"}, "run_times": {"this_property": ["Our DFT code, r²SCAN+rVV10 single point with Bader charges (13 atoms, 126 k-points): 13 s on 16 vCPUs (AMD EPYC)."]}}